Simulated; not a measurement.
{"formula": "FeAlO(PO4)", "space_group": "P2_1/c", "property": "lattice thermal conductivity", "of": {"temperature_K": 600}, "method": {"name": "the phonons' Boltzmann equation with three-phonon, four-phonon and isotope scattering but none by spins, and wave-like tunnelling between branches, on forces from r²SCAN+U", "program": "The DFT code, phono3py 4.13 and FourPhonon 1.3, with our own scripts for the force constants", "known_error": "In our test of r²SCAN near 300 K on 44 crystals that are bonded in three dimensions, it lay typically 13% above single crystals' measured values and 50% above polycrystals', and one in ten was off by a factor of 2. None of those was a metal or a magnet, or held hydrogen."}, "notes": ["The crystal is taken as perfectly ordered, and any mixing of its elements on one kind of site, as in a solid solution, would usually lower the conductivity, and greatly if their masses differ widely.", "The conductivity is a mean over directions, for the perfect lattice as it is at 0 K, whether or not that survives to this temperature.", "The force constants were fitted to the forces in 70 randomly displaced supercells, with Born charges found by perturbation theory with PBEsol+U, on the crystal as relaxed in that, with a U of 3.5 eV on Fe.", "The forces are those of the antiferromagnetic state that was calculated, at 0 K. Heat that the spins carry is left out, and so is their scattering of phonons. That scattering would lower the lattice's part, above all where the spins are disordered. In our test at 300 K, MnF₂, MnO and MnTe, and NiO and Fe₂O₃ with a U, came out at 0.7 to 1.4 times their measured conductivities, but Cr₂O₃ at 3.4 times.", "The strongest bonds set the cubic forces' share, which says little of a loosely held atom.", "The carriers' medians are weighted by the heat that each mode carries, and that of the free path needn't be the product of the other two. These medians follow whichever modes still carry the heat, so more scattering can raise them.", "Branches are counted from the lowest at each wavevector.", "The phonons' mesh has 245 wavevectors, and a listed mode's share of the heat is that of all its equivalent wavevectors together. The modes nearest Γ also stand for the longer waves that the mesh misses, so their shares, and those of the lowest frequencies, depend on the mesh. The four-phonon rates are sampled at random, so the lifetime and share of a mode that is scattered mostly that way can be far off.", "Tunnelling between branches is in the conductivity, and is left out of the shares of the heat and of the medians.", "The grains' walls are taken to scatter every phonon. The values by axis within one grain have the bulk crystal's tunnelling.", "An element's sites are numbered in the order in which the structure lists them.", "The heat capacity and the diffusivity too are the vibrations' alone.", "Wavevectors q are in the reciprocal axes of the conventional cell.", "The remaining notes are on the crystal's structure and ground state.", "In our tests on oxides, the gap in r²SCAN with a U missed measured ones by 0.5 eV on average, and was about as often too wide as too narrow.", "r²SCAN+U can choose the wrong magnetic order, or give one to a crystal that really has none."], "caution": "The crystal's structure or ground state is in some doubt; see the notes after the results.", "values": {"conductivity_W_per_m_K": 3.2, "conductivity_by_axis_W_per_m_K": {"a": 3.0, "b": 3.4, "c": 3.2}, "principal_conductivities_W_per_m_K": [2.8, 3.4, 3.4], "isotopically_pure_conductivity_W_per_m_K": 3.2, "conductivity_in_100_nm_grains_W_per_m_K": 2.5, "conductivity_by_axis_within_one_100_nm_grain_W_per_m_K": {"a": 2.3, "b": 2.6, "c": 2.5}, "frequency_below_which_heat_is_carried_in_100_nm_grains_cm-1": {"50%": 69, "90%": 250}, "percent_of_heat_by_the_lowest_three_branches_in_100_nm_grains": 67, "lattice_thermal_diffusivity_mm2_per_s": 1.1, "isochoric_heat_capacity_MJ_per_m3_K": 2.8, "heat_carriers": {"median_free_path_nm": 27, "median_speed_km_per_s": 3.2, "median_lifetime_ps": 6.6, "percent_of_heat_capacity_that_carries_half_the_heat": 0.47}, "frequency_below_which_heat_is_carried_cm-1": {"50%": 58, "90%": 196}, "percent_of_heat_by_frequency_cm-1": {"0 to 50": 40, "50 to 100": 40, "100 to 150": 7, "150 to 200": 4, "200 to 250": 2, "250 to 300": 1, "300 to 350": 1, "350 to 400": 1, "over 400": 4}, "percent_of_heat_by_branch": {"1": 32, "2": 27, "3": 16, "4": 4, "5": 2, "6": 1, "7 to 96": 18}, "modes_that_carry_the_most_heat": [{"branch": 1, "at": "q = (0, 1/5, 0)", "equivalent_wavevectors": 2, "frequency_cm-1": 22, "speed_km_per_s": 3.4, "lifetime_ps": 68, "percent_of_heat": 3.8}, {"branch": 1, "at": "q = (1/7, 0, 0)", "equivalent_wavevectors": 2, "frequency_cm-1": 21, "speed_km_per_s": 3.3, "lifetime_ps": 56, "percent_of_heat": 3.2}, {"branch": 1, "at": "q = (1/7, 1/5, 0)", "equivalent_wavevectors": 4, "frequency_cm-1": 31, "speed_km_per_s": 3.4, "lifetime_ps": 26, "percent_of_heat": 2.7}, {"branch": 2, "at": "q = (0, 0, 1/7)", "equivalent_wavevectors": 2, "frequency_cm-1": 32, "speed_km_per_s": 3.7, "lifetime_ps": 26, "percent_of_heat": 2.6}, {"branch": 1, "at": "q = (0, 0, 1/7)", "equivalent_wavevectors": 2, "frequency_cm-1": 26, "speed_km_per_s": 3.3, "lifetime_ps": 32, "percent_of_heat": 2.5}, {"branch": 2, "at": "q = (0, 1/5, 1/7)", "equivalent_wavevectors": 4, "frequency_cm-1": 41, "speed_km_per_s": 3.8, "lifetime_ps": 14, "percent_of_heat": 2.2}, {"branch": 3, "at": "q = (1/7, 0, 0)", "equivalent_wavevectors": 2, "frequency_cm-1": 47, "speed_km_per_s": 6.7, "lifetime_ps": 8.8, "percent_of_heat": 2.1}, {"branch": 3, "at": "q = (0, 0, 1/7)", "equivalent_wavevectors": 2, "frequency_cm-1": 56, "speed_km_per_s": 6.1, "lifetime_ps": 7.3, "percent_of_heat": 2.0}], "heat_capacity_weighted_anharmonic_linewidth_percent_of_frequency": 3.7, "cubic_forces_at_classical_thermal_displacements_percent_of_harmonic": 19, "four_phonon_percent_of_heat_carrying_phonons_scattering": 19, "tunnelling_percent_of_conductivity": 20}, "structure": {"cell": {"a": 7.137, "b": 10.545, "c": 5.499, "beta": 98.01}, "sites": [["Fe", "4e", 0.0179, 0.1445, 0.1064], ["Al", "4e", 0.3578, 0.174, 0.5533], ["P", "4e", 0.2218, 0.5975, 0.9317], ["O", "4e", 0.0878, 0.6801, 0.0596], ["O", "4e", 0.1205, 0.5492, 0.683], ["O", "4e", 0.2689, 0.2221, 0.2554], ["O", "4e", 0.2837, 0.0173, 0.5961], ["O", "4e", 0.3954, 0.6757, 0.8899]], "relaxed_in": "r²SCAN+U (U = 2.5 eV on Fe)", "starting_structure": "a calculated one from the Materials Project"}, "ground_state": {"method": "r²SCAN+U", "program": "dft", "energy_above_hull_meV_per_atom": 0, "magnetic_order": "antiferromagnetic", "kind_of_order_is_decided_in_this_method": false}, "notes_on_the_results": {"notes": ["The direction of the lowest principal value lies 30° from a.", "The conductivity would be 24% higher without four-phonon scattering, and unchanged in the relaxation-time approximation.", "Our own correction for the longest sound waves, which phono3py's mesh samples poorly, gives 14% of the conductivity.", "Tunnelling isn't calculated again for the mean values without four-phonon scattering, with one isotope of each element and in grains, but is held at 0.64 W/(m K).", "By the fitted force constants, the lowest optical mode at Γ is 76 cm⁻¹, with 40% of its kinetic energy on O (17% on O3), 35% on Fe, 15% on Al and 10% on P; and the lowest mode of the waves that double the cell, at q = (0, 1/2, 0), is 51 cm⁻¹, with 40% of its kinetic energy on O, 32% on Fe, 14% on P and 14% on Al.", "A separate calculation of its harmonic spectrum, by frozen waves, found no imaginary mode at its own wavevectors.", "The remaining notes are on the crystal's structure and ground state.", "The magnetic order is undecided, since the lowest states are too close to rank with confidence.", "The gap depends on the order: in r²SCAN+U and on the same k-points, another state, with a net moment of 4.0 μB per formula unit, has a gap that is 0.15 eV narrower."]}, "run_times": {"this_property": ["Drawing of randomly displaced supercells: 4 s on 4 vCPUs (AMD EPYC).", "r²SCAN+U single point, 74 runs (spin-polarised): from 21 s (96 atoms, 2 k-points) to 4.2 min (160 atoms, 6 k-points) on 16 vCPUs (AMD EPYC), summing to 96 min.", "PBEsol+U single point, 3 runs (32 atoms, spin-polarised): from 14 s (36 k-points) to 31 s (108 k-points) on 16 vCPUs (AMD EPYC), summing to 63 s.", "PBEsol+U search for the lowest filling of the orbitals (32 atoms, 6 k-points, spin-polarised, light settings): 2.1 min on 4 vCPUs (AMD EPYC).", "PBEsol+U relaxation (32 atoms, 36 k-points, spin-polarised, 6 steps): 27 s on 16 vCPUs (AMD EPYC).", "PBEsol+U single point with band energies, 2 runs (32 atoms, 108 k-points, spin-polarised): 32 s (bands at 23 k-points) and 43 s (bands at 87 k-points) on 16 vCPUs (AMD EPYC).", "PBEsol+U DFPT permittivity and Born charges with their ground state (32 atoms, 24 k-points, spin-polarised): 7.9 min on 16 vCPUs (AMD EPYC).", "phono3py and FourPhonon, phonon Boltzmann transport with three-phonon scattering and randomly sampled four-phonon processes, after a fit of force constants to given forces (32 atoms, 245 three-phonon q-points): 15 min on 16 vCPUs (AMD EPYC).", "Together these used 33 vCPU-hours."]}}